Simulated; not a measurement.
{"formula": "RbPO3", "space_group": "P2_1/c", "property": "orbital make-up of the electronic states", "method": {"name": "r²SCAN, with Löwdin's projections of the states", "program": "our DFT code", "known_error": "In our tests on 61 crystals, our DFT code and VASP agreed within 0.05 eV on a centre and 1 point on a share nine times in ten, but another choice of orbitals often changes a share by 10 to 60% of itself, and typically moves a centre by 0.1 eV, or by 0.3 for an early metal's d and 0.7 for a metal's p."}, "notes": ["Our DFT code projects the states on free atoms' orbitals, made orthogonal by Löwdin's method, and our own script averages over energy, so counts and shares are approximate.", "A shell's centre is the mean energy of the middle 80% of its filled states, over all its element's atoms, and its marks are the means around their 10% and 90% points. Its count includes its share of the bonds, so a formally empty shell has one too.", "What a shell has below the lowest energy that is counted, as in the 2s bands of N, O and F, is left out, so its count can be short.", "Energies are from the valence-band top, and states are counted down to −12 eV, or −17 for Rb 4p. A shell may have gaps between its marks, so its centre is a mean and needn't be a level. Weight in a distant band can pull a mark far out, and the centre too.", "The shares of the highest filled and the lowest empty state are means over any states that are degenerate with them. Those within 0.3 eV can differ, since a flatter band nearby can outweigh that state.", "These states are calculated without spin–orbit coupling, which would split Rb 4p.", "The remaining notes are on the crystal's structure and ground state.", "The gap in r²SCAN is typically 20 to 30% too narrow, by our tests."], "caution": "Some of these results are doubtful; see the notes after them.", "structure": {"cell": {"a": 11.875, "b": 4.617, "c": 14.586, "beta": 116.24}, "sites": [["Rb", "4e", 0.0677, 0.2112, 0.3657], ["Rb", "4e", 0.3986, 0.7417, 0.0714], ["P", "4e", 0.2175, 0.1904, 0.1688], ["P", "4e", 0.3075, 0.6884, 0.309], ["O", "4e", 0.0897, 0.214, 0.1629], ["O", "4e", 0.2022, 0.7079, 0.3379], ["O", "4e", 0.2403, 0.2429, 0.5787], ["O", "4e", 0.274, 0.6315, 0.7047], ["O", "4e", 0.317, 0.1308, 0.7675], ["O", "4e", 0.437, 0.7416, 0.8865]], "relaxed_in": "r²SCAN", "starting_structure": "a calculated one from the Materials Project"}, "values": {"filled_shells": {"Rb 4p": {"electrons_per_atom": 6.0, "centre_eV": -7.96, "lower_mark_eV": -8.1, "upper_mark_eV": -7.6}, "P 3p": {"electrons_per_atom": 1.2, "centre_eV": -5.14, "lower_mark_eV": -9.7, "upper_mark_eV": -1.5}, "O 2p": {"electrons_per_atom": 5.0, "centre_eV": -2.42, "lower_mark_eV": -6.7, "upper_mark_eV": -0.3}}, "shares_within_0.3_eV_of_the_valence_band_top_percent": {"O 2p": 97, "P 3p": 1, "the rest": 2}, "shares_within_0.3_eV_of_the_conduction_band_bottom_percent": {"O 2p": 2, "the rest": 97}, "shares_of_the_highest_filled_state_percent": {"O 2p": 98, "the rest": 2}, "shares_of_the_lowest_empty_state_percent": {"O 2p": 1, "the rest": 99}}, "ground_state": {"method": "r²SCAN", "program": "our DFT code", "energy_above_hull_meV_per_atom": 0, "magnetic_order": "none"}, "notes_on_the_results": {"notes": ["The highest energy at which Rb 4p holds most of the states is −7.68 eV, with no empty range between that and the next filled states.", "The rest of the states lies in shells that aren't named, such as most elements' outer s, or in no orbital, as between the atoms. At the conduction-band bottom it is so large that the named shells are a poor description. Most metals' empty p shells aren't projected on, so their neighbours' counts and shares take in part of that weight."]}, "run_times": {"this_property": ["Our DFT code, r²SCAN single point with density of states (40 atoms, 54 k-points, 300-point k-mesh for the density of states): 1.9 min on 16 vCPUs (AMD EPYC)."]}}